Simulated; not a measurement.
{"formula": "YSn5", "space_group": "Pmmn", "property": "Mössbauer parameters", "of": {"nucleus": "119Sn"}, "method": {"name": "r²SCAN", "program": "dft", "known_error": "In our tests its isomer shifts missed 27 measured ones by 0.12 mm/s on average, and its splittings were typically a quarter off, and too large for tin(II)."}, "notes": ["The parameters are for atoms at rest. Velocities are for the γ ray of 23.87 keV. The splitting has the sign of eQVzz, for the excited level's tabulated quadrupole moment Q of −132 mb (Stone, IAEA, INDC(NDS)-0833, 2021). A site's number counts its element's sites in the structure's order.", "The isomer shift is against CaSnO₃ or SnO₂, from the density at the nucleus by a straight line that is fitted to the measured shifts of 27 sites. How well it ranks similar crystals hasn't been tested.", "Spin–orbit coupling is left out, which can move the gradients at and beside Sn. In our tests it moved some heavy elements' by next to nothing, and Bi's in Bi₂Se₃ by over half.", "The remaining notes are on the crystal's structure and ground state.", "r²SCAN puts grey tin, the reference for Sn, about 0.1 eV per atom too far below white tin, the metal (against the real difference in Mehl et al., arXiv:2010.07168). So a metal's formation energy can be about 0.1 eV too high for each Sn atom, as our fit to measured intermetallics also finds, with a wide scatter. That changes its energy above the hull only where elemental Sn is a competing phase."], "values": {"sites": {"Sn1": {"isomer_shift_mm_per_s": 2.47, "quadrupole_splitting_mm_per_s": 1.6, "Vzz_1e21_V_per_m2": -18.9, "asymmetry": 0.39, "Vzz_axis": "along c (towards a neighbouring Y)"}, "Sn2": {"isomer_shift_mm_per_s": 2.54, "quadrupole_splitting_mm_per_s": -1.0, "Vzz_1e21_V_per_m2": 11.1, "asymmetry": 0.72, "Vzz_axis": "towards a neighbouring Sn"}, "Sn3": {"isomer_shift_mm_per_s": 2.52, "quadrupole_splitting_mm_per_s": -0.76, "Vzz_1e21_V_per_m2": 8.81, "asymmetry": 0.53, "Vzz_axis": "at 47° to its shortest bond (to Sn)"}}, "mean_isomer_shift_mm_per_s": 2.52}, "structure": {"origin_choice": 2, "cell": {"a": 4.254, "b": 11.328, "c": 6.569}, "sites": [["Y", "2a", 0.25, 0.25, 0.0965], ["Sn", "2a", 0.25, 0.25, 0.6128], ["Sn", "4e", 0.25, 0.5659, 0.1426], ["Sn", "4e", 0.25, 0.604, 0.62]], "relaxed_in": "r²SCAN", "starting_structure": "a calculated one from the Alexandria database"}, "ground_state": {"method": "r²SCAN", "program": "dft", "energy_above_hull_meV_per_atom": 132, "magnetic_order": "none"}, "notes_on_the_results": {"notes": ["By Löwdin's projections, Sn1's valence shell holds 1.52 s and 2.48 p electrons, of which the p orbital along the axis of Vzz holds 0.98 electrons, and the two across it 0.75 each on average; Sn2's valence shell holds 1.57 s and 2.50 p electrons, of which the p orbital along the axis of Vzz holds 0.73 electrons, and the two across it 0.89 each on average; Sn3's valence shell holds 1.55 s and 2.47 p electrons, of which the p orbital along the axis of Vzz holds 0.74 electrons, and the two across it 0.86 each on average. These counts move charge from anions to cations, so they compare only between sites with like neighbours, and to about 0.03 electron. In our tests such counts followed large changes of a gradient, but not always those of about 10%. In a few test crystals an s electron was worth about +3.6 mm/s of shift, and a p electron −0.4."]}, "run_times": {"this_property": ["r²SCAN single point with electric field gradients, 2 runs (12 atoms): 9 s (560 k-points) and 13 s (288 k-points) on 16 vCPUs.", "r²SCAN single point (12 atoms, 288 k-points): 19 s on 16 vCPUs (Intel Xeon).", "Together these used 11 vCPU-minutes."]}}